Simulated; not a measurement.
{"material": "amorphous SiO₂/largely crystalline HfO₂ with an oxide layer of 75% Ba and 25% Yb", "family": "dipole layers between amorphous silica and largely crystalline hafnia", "design": {"dopant": "Yb", "codopant": "Ba", "share": 75}, "added_cations_1e14_per_cm2": {"Ba": 5.44, "Yb": 1.81}, "method": "Learned potentials made this structure. NEP89 quenched the two films, and PET-MAD relaxed them, and then, with every mass set to 25 u, melted the middle of the stack at 5000 K, held it at 3200 K for 4.5 ps, cooled it to 1400 K in 9 ps and then to 100 K, and relaxed it. r²SCAN in VASP at 420 eV (PAW, Γ point, dipole correction) then relaxed it for up to 12 steps, towards 0.12 eV/Å. Atoms tagged 0 stayed where the potentials put them, and those tagged 2 moved as one body. A threshold shift is the vacuum step of a blank, which is the same stack with a layer of HfO₂, less this stack's. The learned potential is poor for open 4f shells, so it melted Lu in place of Yb, and only the DFT relaxation tells the two apart. There Yb is trivalent, with its 4f electrons held in the core, so their levels are left out of the gap. Our DFT code has no PAW file of Eu, Gd or Yb with 4f in the core, so VASP calculated these cells. The undoped ones are our DFT code's.", "check_against_measurements": "This method missed its check: for six elements, differences between mean shifts were 0.32 V off, where 0.25 was allowed and predicting no change gives 0.44. That supports a large change's direction, and not its size. The other quantities are unchecked. No measured shift was compared for Ba. No measured shift was compared for Yb.", "limits": "There is no silicon channel, gate metal or fixed charge, and the layer was put at the interface by hand. The potentials have no explicit long-range electrostatics. PET-MAD's energies favour large dipoles more than r²SCAN's do, so it probably exaggerates differences between layers. The slab's free faces can set its gap. The melt's height is fixed by an assumed volume for each oxide, which the added thickness mostly repeats.", "note": "This is one small glass. Its step scatters from glass to glass by 0.6 to 1.2 V, depending on the layer, so only the mean of many is a prediction. A state's shares are of its weight inside VASP's PAW spheres, and another division would give other shares.", "zero_of_the_shifts": "The blank only adds HfO₂ to HfO₂, which should shift nothing, yet its vacuum step lies 0.26 ± 0.05 V from that of the stack with no layer, for an unknown cause. So the zero of these shifts is unsure by about that much, and those from the blank were mostly more negative than the measured ones.", "threshold_shift_of_all_cells_V": {"mean": -1.179, "standard_error": 0.086, "cells": 127, "mean_from_the_stack_with_no_layer": -0.911}, "r2SCAN": {"vacuum_step_hafnia_less_silica_eV": -0.387, "slab_gap_eV": 4.015, "highest_filled_state_shares": {"O": 0.88, "Si": 0.0, "Hf": 0.09, "Ba": 0.0, "Yb": 0.03}, "lowest_empty_state_shares": {"O": 0.22, "Si": 0.03, "Hf": 0.73, "Ba": 0.01, "Yb": 0.01}, "threshold_shift_V": -1.232, "largest_force_left_eV_per_angstrom": 0.073, "dopants": {"Ba": {"effective_coordination_number": 5.52, "oxygen_bond_angstrom": 2.704, "share_of_its_oxygens_on_Si": 0.6, "share_of_its_oxygens_on_Hf": 0.57}, "Yb": {"effective_coordination_number": 5.11, "oxygen_bond_angstrom": 2.206, "share_of_its_oxygens_on_Si": 0.67, "share_of_its_oxygens_on_Hf": 0.5}}, "Si_O_Si_bridges": 39, "oxygens_on_one_Si": 18, "O_O_bonds": 0}, "structure_from_the_learned_potentials": {"cell_angstrom": [10.5, 10.5, 30.0], "elements": "O O O O O O Si Si O Si Si O Si Si O O O Si O O O O O Si O Si O O O O O O Si O O Si Si Si O Si O O O O Si O O O Si O O Si Si Si O Si O O O Si O Si O O O Si O O O Si O O O Hf O Hf O O Hf O O O O O Hf Hf O O O O O O Hf O Hf O O O O Hf O O O O O O Hf Hf Hf Hf O O Hf O O O Hf Hf O O O Hf O O O Hf Hf Hf O Hf O O O Hf Hf O O Hf O O O O O Hf Ba Ba Ba Ba O O O Ba Ba O O Yb O Yb O O O", "tags": "01001011010111000000111110000110010111011001010100001110001000111111111121122112221212221211211211112221111212112222212221212222212112111211211111111111111111111", "positions_angstrom": [[6.141, 8.973, 7.534], [8.37, 8.204, 16.28], [9.391, 1.949, 9.294], [10.166, 5.298, 6.488], [0.965, 7.679, 10.053], [6.963, 2.756, 8.646], [8.344, 3.208, 9.371], [9.118, 0.866, 12.698], [1.742, 6.793, 5.716], [3.569, 7.075, 12.861], [8.683, 5.002, 7.094], [8.092, 2.076, 13.089], [6.939, 7.488, 16.296], [7.811, 2.186, 18.316], [5.403, 3.307, 6.689], [3.148, 7.397, 7.893], [1.824, 9.548, 8.217], [3.17, 6.574, 6.488], [3.683, 3.306, 8.666], [4.172, 9.455, 9.283], [4.05, 8.441, 12.221], [0.052, 1.363, 12.085], [10.495, 5.699, 11.506], [2.932, 3.811, 9.998], [6.377, 4.052, 12.619], [0.199, 6.823, 6.238], [8.494, 9.266, 6.81], [4.538, 7.1, 5.76], [6.724, 8.22, 5.239], [1.971, 5.119, 9.764], [9.264, 10.429, 13.968], [7.877, 6.436, 6.872], [0.592, 8.653, 8.804], [4.207, 4.156, 10.953], [10.077, 9.801, 9.287], [9.022, 0.407, 9.774], [1.317, 6.257, 10.74], [4.978, 9.492, 15.44], [7.638, 0.006, 9.048], [7.879, 3.552, 12.472], [5.939, 8.145, 15.135], [3.407, 5.007, 6.74], [8.854, 4.558, 8.667], [2.985, 7.038, 14.365], [5.357, 8.448, 6.177], [7.229, 5.858, 16.28], [4.016, 9.436, 6.519], [2.48, 1.345, 12.887], [8.147, 7.855, 6.028], [7.968, 3.675, 6.408], [6.979, 1.038, 6.701], [7.304, 10.127, 7.522], [1.414, 2.265, 12.141], [4.791, 4.378, 12.43], [3.746, 9.047, 16.437], [4.506, 4.257, 7.655], [0.11, 7.644, 7.64], [5.345, 5.358, 8.569], [4.37, 10.397, 14.27], [3.329, 9.028, 7.967], [9.567, 7.525, 5.26], [6.842, 2.643, 7.036], [8.186, 3.553, 10.911], [5.565, 2.504, 15.654], [2.4, 6.479, 11.892], [5.433, 1.411, 16.803], [2.033, 2.624, 10.66], [0.94, 3.636, 12.861], [3.996, 3.55, 13.484], [0.011, 4.972, 12.969], [8.535, 0.198, 11.318], [6.076, 10.436, 16.293], [10.341, 3.598, 24.76], [1.925, 5.928, 15.823], [3.813, 1.296, 16.964], [10.34, 10.288, 23.234], [5.09, 9.17, 22.947], [1.654, 8.545, 18.158], [5.758, 7.386, 20.933], [5.089, 6.448, 22.748], [5.09, 3.918, 22.938], [6.838, 3.599, 24.757], [1.608, 0.94, 15.558], [8.59, 9.173, 22.941], [3.84, 4.217, 19.399], [6.84, 5.037, 23.228], [10.342, 6.404, 24.699], [10.338, 1.155, 24.711], [7.032, 5.609, 20.704], [1.589, 9.168, 22.942], [0.137, 7.641, 19.997], [7.653, 8.169, 20.758], [1.589, 7.696, 24.331], [3.315, 5.084, 21.188], [1.648, 6.097, 20.545], [8.591, 3.923, 22.945], [4.034, 2.362, 19.978], [3.285, 6.418, 17.209], [8.544, 1.757, 16.93], [4.774, 0.481, 20.209], [5.097, 1.197, 22.75], [8.59, 6.451, 22.745], [3.337, 8.844, 24.761], [1.162, 0.573, 18.85], [3.171, 10.336, 21.198], [6.238, 1.565, 18.267], [3.941, 7.977, 18.335], [1.59, 2.449, 24.336], [8.492, 10.135, 20.287], [5.089, 7.697, 24.334], [10.339, 5.175, 21.1], [7.868, 3.809, 18.376], [10.342, 5.035, 23.228], [3.34, 6.402, 24.703], [1.594, 6.446, 22.745], [10.338, 8.846, 24.758], [3.34, 10.282, 23.233], [10.134, 7.953, 17.768], [6.839, 6.405, 24.702], [6.84, 8.846, 24.76], [8.591, 1.203, 22.75], [6.708, 5.529, 18.473], [1.592, 3.916, 22.941], [8.901, 9.521, 18.472], [3.341, 3.596, 24.758], [3.341, 5.034, 23.228], [8.589, 7.701, 24.33], [5.091, 2.451, 24.332], [3.342, 1.154, 24.703], [2.114, 10.444, 17.211], [1.586, 1.196, 22.753], [6.659, 0.13, 21.053], [3.494, 10.04, 18.803], [6.84, 10.289, 23.235], [8.892, 6.574, 20.575], [10.377, 10.21, 21.072], [2.825, 7.693, 20.212], [8.59, 2.45, 24.337], [8.565, 1.569, 19.604], [5.243, 8.864, 19.824], [6.844, 1.156, 24.71], [8.621, 6.486, 18.614], [2.367, 4.06, 15.738], [1.654, 9.466, 20.069], [9.346, 4.249, 16.129], [0.527, 2.442, 20.473], [4.522, 0.28, 11.58], [4.975, 4.988, 15.506], [0.227, 9.383, 16.362], [4.939, 6.247, 19.501], [1.904, 4.652, 19.149], [1.42, 9.539, 13.924], [5.453, 7.25, 9.915], [4.817, 5.996, 12.705], [0.426, 5.806, 14.244], [8.828, 10.308, 16.122], [5.238, 4.276, 17.97], [3.252, 2.125, 14.947], [6.011, 7.48, 17.642], [8.936, 4.508, 13.253], [0.297, 6.275, 16.904]]}, "structure_after_r2SCAN": {"cell_angstrom": [10.5, 10.5, 30.0], "elements": "O O O O O O Si Si O Si Si O Si Si O O O Si O O O O O Si O Si O O O O O O Si O O Si Si Si O Si O O O O Si O O O Si O O Si Si Si O Si O O O Si O Si O O O Si O O O Si O O O Hf O Hf O O Hf O O O O O Hf Hf O O O O O O Hf O Hf O O O O Hf O O O O O O Hf Hf Hf Hf O O Hf O O O Hf Hf O O O Hf O O O Hf Hf Hf O Hf O O O Hf Hf O O Hf O O O O O Hf Ba Ba Ba Ba O O O Ba Ba O O Yb O Yb O O O", "tags": "01001011010111000000111110000110010111011001010100001110001000111111111121122112221212221211211211112221111212112222212221212222212112111211211111111111111111111", "positions_angstrom": [[6.141, 8.973, 7.534], [8.547, 8.603, 16.481], [9.391, 1.949, 9.294], [10.166, 5.298, 6.488], [1.003, 7.692, 10.042], [6.963, 2.756, 8.646], [8.346, 3.214, 9.389], [9.253, 0.961, 12.741], [1.742, 6.793, 5.716], [3.68, 7.254, 12.902], [8.683, 5.002, 7.094], [8.202, 2.169, 13.082], [7.118, 7.886, 16.509], [8.004, 2.568, 18.474], [5.403, 3.307, 6.689], [3.148, 7.397, 7.893], [1.824, 9.548, 8.217], [3.17, 6.574, 6.488], [3.683, 3.306, 8.666], [4.172, 9.455, 9.283], [4.12, 8.651, 12.306], [0.189, 1.468, 12.136], [10.636, 5.816, 11.626], [3.055, 3.865, 10.053], [6.478, 4.18, 12.717], [0.199, 6.823, 6.238], [8.494, 9.266, 6.81], [4.538, 7.1, 5.76], [6.724, 8.22, 5.239], [2.1, 5.185, 9.852], [9.429, 10.608, 14.072], [7.877, 6.436, 6.872], [0.592, 8.653, 8.804], [4.347, 4.201, 11.008], [10.077, 9.801, 9.287], [9.032, 0.41, 9.786], [1.432, 6.335, 10.803], [5.152, 9.842, 15.598], [7.638, 0.006, 9.048], [7.975, 3.661, 12.509], [6.105, 8.484, 15.331], [3.407, 5.007, 6.74], [8.854, 4.558, 8.667], [3.129, 7.21, 14.418], [5.357, 8.448, 6.177], [7.393, 6.256, 16.496], [4.016, 9.436, 6.519], [2.617, 1.55, 13.052], [8.147, 7.855, 6.028], [7.968, 3.675, 6.408], [6.979, 1.038, 6.701], [7.304, 10.127, 7.522], [1.529, 2.392, 12.25], [4.906, 4.556, 12.487], [3.912, 9.435, 16.603], [4.506, 4.257, 7.655], [0.11, 7.644, 7.64], [5.345, 5.358, 8.569], [4.547, 10.682, 14.378], [3.329, 9.028, 7.967], [9.567, 7.525, 5.26], [6.842, 2.643, 7.036], [8.181, 3.612, 10.92], [5.76, 2.88, 15.785], [2.548, 6.653, 11.898], [5.633, 1.787, 16.94], [2.16, 2.703, 10.764], [1.046, 3.756, 12.965], [4.06, 3.881, 13.607], [0.126, 5.093, 13.094], [8.665, 0.243, 11.368], [6.25, 10.809, 16.425], [10.578, 4.067, 24.958], [2.12, 6.236, 15.98], [4.014, 1.664, 17.104], [10.576, 10.758, 23.432], [5.326, 9.639, 23.145], [1.86, 8.983, 18.378], [5.988, 7.814, 21.124], [5.325, 6.917, 22.946], [5.327, 4.388, 23.136], [7.074, 4.068, 24.955], [1.789, 1.303, 15.748], [8.826, 9.643, 23.14], [4.064, 4.641, 19.616], [7.076, 5.506, 23.426], [10.578, 6.874, 24.898], [10.574, 1.624, 24.909], [7.261, 6.048, 20.899], [1.825, 9.638, 23.141], [0.352, 8.037, 20.188], [7.888, 8.592, 20.946], [1.825, 8.165, 24.53], [3.547, 5.526, 21.394], [1.876, 6.528, 20.768], [8.827, 4.392, 23.144], [4.291, 2.784, 20.156], [3.463, 6.846, 17.316], [8.734, 2.142, 17.078], [5.006, 0.881, 20.38], [5.334, 1.666, 22.948], [8.826, 6.92, 22.943], [3.573, 9.314, 24.96], [1.432, 1.017, 19.075], [3.411, 10.768, 21.39], [6.436, 1.939, 18.405], [4.13, 8.368, 18.524], [1.826, 2.918, 24.534], [8.716, 10.541, 20.478], [5.325, 8.167, 24.532], [10.57, 5.621, 21.314], [8.035, 4.192, 18.555], [10.578, 5.504, 23.426], [3.576, 6.871, 24.902], [1.83, 6.915, 22.944], [10.574, 9.315, 24.957], [3.576, 10.752, 23.432], [10.357, 8.34, 17.98], [7.075, 6.874, 24.901], [7.076, 9.316, 24.958], [8.827, 1.672, 22.949], [6.906, 5.93, 18.669], [1.828, 4.385, 23.14], [9.155, 9.913, 18.677], [3.577, 4.065, 24.957], [3.577, 5.504, 23.427], [8.825, 8.17, 24.528], [5.328, 2.92, 24.531], [3.578, 1.623, 24.901], [2.324, 10.853, 17.424], [1.822, 1.665, 22.951], [6.89, 0.556, 21.239], [3.734, 10.432, 18.977], [7.076, 10.758, 23.433], [9.116, 6.994, 20.769], [10.601, 10.633, 21.27], [3.033, 8.116, 20.388], [8.826, 2.92, 24.535], [8.768, 1.953, 19.758], [5.452, 9.279, 20.037], [7.08, 1.625, 24.909], [8.845, 6.873, 18.811], [2.603, 4.388, 15.943], [1.885, 9.91, 20.283], [9.478, 4.679, 16.319], [0.735, 2.878, 20.694], [4.575, 0.447, 11.671], [5.19, 5.348, 15.619], [0.431, 9.762, 16.564], [5.157, 6.659, 19.708], [2.138, 5.091, 19.376], [1.644, 9.809, 14.19], [5.398, 7.289, 9.95], [4.949, 6.196, 12.67], [0.547, 5.911, 14.384], [9.053, 10.669, 16.28], [5.424, 4.716, 18.148], [3.409, 2.466, 15.091], [6.207, 7.904, 17.864], [9.037, 4.624, 13.279], [0.495, 6.707, 17.011]]}, "run_times": ["melt and quench of 2 cells with the learned potential PET-MAD, 64 runs (161 atoms): 2,278 to 5,481 s each on 4 vCPUs (AMD EPYC, Intel Xeon).", "r²SCAN relaxation in VASP, 127 runs (161 atoms): 1,347 to 9,140 s each on 16 vCPUs (AMD EPYC, Intel Xeon).", "HSE06 single point in VASP, 4 runs (161 atoms): 1,898 to 2,344 s each on 16 vCPUs (AMD EPYC)."]}